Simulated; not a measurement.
{"formula": "Rb2Pd3P2", "space_group": "C2", "property": "electric field gradients and quadrupole couplings", "method": {"name": "r²SCAN+rVV10", "program": "dft", "known_error": "In our tests on 74 crystals, 83 quadrupole couplings of various elements lay typically 10% from the measured ones, and within 25% four times in five, though small ones can be far off."}, "notes": ["The gradients are for atoms at rest. Vzz is the tensor's principal value of largest size. A coupling is the size of eQVzz/h, for the isotope's tabulated quadrupole moment Q (Stone, IAEA, INDC(NDS)-0833, 2021). A site's number counts its element's sites in the structure's order."], "caution": "Some of these results are doubtful; see the notes after them.", "values": {"sites": {"Rb": {"Vzz_1e21_V_per_m2": -5.26, "asymmetry": 0.22, "Vzz_axis": "at 42° to its shortest bond (to Pd)", "isotope": "87Rb", "quadrupole_coupling_size_MHz": 17.0, "highest_NQR_line_MHz": 8.56}, "Pd1": {"Vzz_1e21_V_per_m2": null}, "Pd2": {"Vzz_1e21_V_per_m2": null}, "P": {"Vzz_1e21_V_per_m2": -3.35, "asymmetry": 0.78}}}, "structure": {"cell": {"a": 12.307, "b": 4.396, "c": 6.622, "beta": 100.75}, "sites": [["Rb", "4c", 0.1171, 0, 0.3646], ["Pd", "2a", 0, 0.5488, 0], ["Pd", "4c", 0.1921, 0.8516, 0.9164], ["P", "4c", 0.1345, 0.3489, 0.8476]], "relaxed_in": "r²SCAN+rVV10", "starting_structure": "a guess, made by putting other elements into another crystal's structure, and relaxing or resizing it with learned potentials"}, "ground_state": {"method": "r²SCAN+rVV10", "program": "dft", "energy_above_hull_meV_per_atom": 0, "magnetic_order": "none"}, "notes_on_the_results": {"notes": ["In 10²¹ V/m², Vzz comes out as −9.23 (asymmetry 0.19) at Pd1 and −7.9 (asymmetry 0.47) at Pd2. That isn't given as a value, since it's what is left of large parts that cancel, on which our codes have disagreed.", "At P, a coarser mesh of k-points may change the gradient by up to a quarter, or by 0.04 × 10²¹ V/m² where it is small.", "The remaining notes are on the crystal's structure and ground state.", "The crystal's relaxation began in space group P1 with 7 atoms in the primitive cell, and ended within 0.03 Å of the higher symmetry of space group C2."]}, "run_times": {"this_property": ["r²SCAN+rVV10 single point with electric field gradients, 2 runs (7 atoms): 43 s (1,080 k-points) and 98 s (2,600 k-points) on 16 vCPUs (Intel Xeon)."]}}